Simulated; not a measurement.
{"formula": "CaLa2Cu", "space_group": "P4mm", "property": "plasma frequency and Fermi velocity", "method": {"name": "r²SCAN", "program": "The DFT code and BoltzTraP2 26.3.1", "known_error": "In our tests on 28 metals, its plasma frequencies missed the measured ones by 13% in the median and were mostly too high, most of all in the magnets Fe and FeSn, at 1.7 and 2.6 times the measured."}, "notes": ["BoltzTraP2 interpolated the bands from 400 irreducible k-points. The sums over the Fermi surface are at 300 K, without spin–orbit coupling. The plasma frequency is Drude's, unscreened. All electrons are taken to have one mean free path λ, which isn't calculated. Correlations that make electrons heavier are left out.", "These are the figures of the magnetic order that is given, and can change much with that order."], "caution": "The crystal's structure or ground state is in some doubt; see the notes after the results.", "structure": {"cell": {"a": 3.649, "c": 9.323}, "sites": [["Ca", "1a", 0, 0, 0], ["La", "1a", 0, 0, 0.376], ["La", "1b", 0.5, 0.5, 0.6617], ["Cu", "1b", 0.5, 0.5, 0.1936]], "relaxed_in": "r²SCAN", "starting_structure": "a calculated one from the Alexandria database"}, "values": {"plasma_frequency_eV": 3.52, "rms_fermi_velocity_1e5_m_per_s": 3.76, "resistivity_times_mean_free_path_1e-16_ohm_m2": 15.9, "lowest_plasma_frequency_eV": 2.92, "highest_plasma_frequency_eV": 3.78, "resistivity_times_mean_free_path_along_best_axis_1e-16_ohm_m2": 13.6, "resistivity_times_mean_free_path_along_worst_axis_1e-16_ohm_m2": 24.4, "spin_polarisation_of_current_percent": -10}, "ground_state": {"method": "r²SCAN", "program": "dft", "energy_above_hull_meV_per_atom": 77, "magnetic_order": "ferromagnetic", "kind_of_order_is_decided_in_this_method": false}, "notes_on_the_results": {"notes": ["The plasma frequency is 3.78 eV in the ab plane and 2.92 along c, with a root mean square of 3.52.", "The resistivity times λ is 13.6 × 10⁻¹⁶ Ω m² in the ab plane and 24.4 along c, with a harmonic mean of 15.9.", "The mean plasma frequency is 2.36 eV for the majority spin and 2.61 eV for the minority spin, which add in squares. In these sums the two spins have 0.47 and 0.57 states per eV and atom, with root-mean-square velocities of 3.73 and 3.79 × 10⁵ m/s. With one relaxation time, the current's spin polarisation is 10%, in favour of the minority spin.", "The remaining notes are on the crystal's structure and ground state.", "The magnetic order is undecided, since the lowest states are too close to rank with confidence. DFT often gives a metal weak moments that the real one lacks, so this one's may not be real."]}, "run_times": {"this_property": ["r²SCAN single point with band energies, 5 runs (4 atoms, 1,800 k-points, spin-polarised): from 26 s (bands at 400 k-points) to 68 s (bands at 320 k-points) on 16 vCPUs, summing to 4.9 min.", "BoltzTraP2, band interpolation and Boltzmann transport, 3 runs (4 atoms, 9 bands): from 5 s (72 irreducible k-points) to 5 s (400 irreducible k-points) on 4 vCPUs (Intel Xeon), summing to 15 s.", "Together these used 79 vCPU-minutes."]}}